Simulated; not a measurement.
{"film": "amorphous InGaZnO₄", "defect": "an oxygen vacancy", "method": "Plane-wave PAW DFT in VASP 6.6.1, with the potentials In_d, Ga_d_GW, Zn, O and H, at 450 eV, in a periodic amorphous cell of about 72 metal atoms, made self-consistent at the one k-point (¼, ¼, ¼). Each run begins with a rough one in PBEsol, which in a charged cell gives a BRMIX warning, as it starts from neutral atoms. Every run is a single point at a structure that r²SCAN relaxed in our DFT code, in a cell that a learned potential had quenched. A defect's structure is a minimum from a search about one site. It needn't be the lowest there, nor its charge the stable one. The cell has one defect for about 100 O, and a uniform background cancels any charge. Its O are matched to the perfect film's by the least movement, which also names any vacant site, and a distance from the defect is from the nearest of that site and its H. r²SCAN and LAK are meta-GGAs, and HSE06 is a screened hybrid. A quadrupole coupling, as NMR sees it, is C_Q = eQV_zz/h, where V_zz is the largest principal value in size of the electric field gradient at the nucleus, with the atoms at rest and no spin. η is that tensor's asymmetry, from 0 to 1, and near 1 the sign of C_Q means little. Q is 2.85783 for ²H, −25.58 for ¹⁷O, 772 for ¹¹⁵In, 107 for ⁷¹Ga and 122 for ⁶⁷Zn, in mb (Pyykkö, Mol. Phys. 116, 1328, 2018), the last good to 8%. The cores are frozen, so their polarisation is left out. The atoms described are any H, any hydroxyl's O, the nearest metal to any H on metal and, where electrons are trapped, the nearby metal or pair of metals whose spheres gain most s electrons in r²SCAN. Beside an H, those must also match the metals that hold the electrons in our DFT code. If that leaves no O or no metal, the most changed one is added, which is that within 4 Å whose 1s level the defect moves most, up or down. In, Ga and Zn count as bonded to O within 2.65, 2.35 and 2.5 Å, and to H within 2.45, 2.2 and 2.25, and H to O within 1.3.", "film's_making": "The film is modelled by 8 cubic, periodic and stoichiometric cells of 168 atoms, with no surface and no hydrogen of their own. A learned potential cooled each from a melt, at 10 K/ps from 1,900 to 700 K, at no pressure. r²SCAN relaxed the cells to zero pressure, though a cube keeps a shear stress of about 1 GPa, and aged them: it put a vacancy (neutral, and +2) or a proton at each O, or a hydride beside each metal atom, relaxed, undid that and relaxed again, and kept any form that was over 0.04 eV lower with no O–O or metal–metal bond. A wider search can still find lower ones. A sputtered or ALD film isn't made so, and its structure may differ.", "known_errors": "Against PySCF's r²SCAN with all electrons in 11 small molecules, the gradients at In, Ga and Zn were on average 10 to 12% too small with the usual potentials, and 2 to 4% with semicore ones, which free the next s and p shells. With either they were about 4% too small at O, and 3% too large at H. In four cells of amorphous InGaZnO₄, semicore potentials raised In's by 10%, Ga's by 9% and Zn's by 4%. No value here is corrected for that. In five defects' cells with the usual potentials, a cutoff of 600 eV or four k-points moved an element's in r²SCAN by under 1% on average. No larger cell was tried, and no second code has repeated a film.", "lab_check": "Against seven measured couplings of Zn, Ga and O in crystalline oxides and hydroxides, r²SCAN's median miss was 20%, which misses our bar of 15%, LAK's 20% and HSE06's 18%. r²SCAN's were 20 to 26% too small at three Ga, 43% at the one Zn, and up to 17% too large at three O. With semicore potentials, which we tried afterwards, its median miss was 18%. We found none at In or H, or in a film.", "series": "Quadrupole couplings: oxygen vacancies in amorphous InGaZnO₄", "cell": {"name": "cell 6, site 119", "atoms_with_no_defect": "In24 Ga24 Zn24 O96", "side_Å": 12.75, "film's_density_g/cm³": 5.84}, "charge": "0", "metals_about_the_vacant_site_in_the_perfect_film": "In3Zn", "atoms_within_4_Å_of_the_defect_or_described_below,_by_their_numbers_in_this_cell,_xyz_in_Å": "the vacant site: 0.00 0.00 0.00; Zn 52: 0.07 -0.22 1.55; In 14: -1.55 1.22 -0.08; In 3: -0.30 -1.56 -1.63; In 1: 1.74 1.74 -0.18; O 166: -1.46 0.16 -2.17; O 147: -0.03 2.41 -1.08; O 142: 1.80 0.92 1.71; O 74: 0.80 -2.04 1.97; O 127: 2.15 0.63 -1.95; O 102: -1.64 -2.50 -0.08; Zn 68: 0.27 1.21 -2.75; O 105: 1.32 -2.63 -1.01; Ga 25: 2.10 -2.39 0.66; O 126: -3.34 0.13 -0.37; O 106: -0.77 0.05 3.32; O 91: -1.67 2.52 1.63; O 87: 3.25 -1.02 0.56; Zn 61: -0.92 -2.98 1.70; O 84: 0.46 -0.69 -3.59; Ga 38: -1.25 1.81 3.28", "about_this_form": ["In r²SCAN this form's highest filled level lies 0.3 to 0.7 eV under the conduction edge. "], "nuclei": [{"nucleus": "¹⁷O of atom 166", "is": "the most changed O within 4 Å", "neighbours_(and_how_many_O_each_metal_has)": "Ga at 1.88 Å (5 O), Zn at 2.10 Å (5 O), In at 2.14 Å (5 O), In at 2.35 Å (5 O)", "from_the_defect_Å": 2.62, "in_the_perfect_film": "Ga at 1.86 Å (5 O), Zn at 2.13 Å (5 O), In at 2.23 Å (6 O), In at 2.34 Å (6 O)", "moved_from_there_Å": 0.18, "in_the_perfect_film_in_r²SCAN": {"C_Q_MHz": -3.56, "η": 0.74}, "C_Q_MHz": {"r²SCAN": 4.06, "LAK": 3.94, "HSE06": 4.15}, "η": {"r²SCAN": 0.47, "LAK": 0.46, "HSE06": 0.47}}, {"nucleus": "¹¹⁵In of atom 14", "is": "a metal with a share of the trapped electrons", "neighbours": "O at 2.11, 2.15, 2.18, 2.35 and 2.38 Å; nearest metal Zn at 2.71 Å", "from_the_defect_Å": 1.97, "in_the_perfect_film": "O at 2.09, 2.12, 2.13, 2.16, 2.23 and 2.34 Å; nearest metal Ga at 3.05 Å", "moved_from_there_Å": 0.3, "s_electrons_gained_in_r²SCAN": 0.07, "in_the_perfect_film_in_r²SCAN": {"C_Q_MHz": -182, "η": 0.56}, "C_Q_MHz": {"r²SCAN": -148, "LAK": -143, "HSE06": -151}, "η": {"r²SCAN": 0.46, "LAK": 0.6, "HSE06": 0.57}}, {"nucleus": "⁶⁷Zn of atom 52", "is": "a metal with a share of the trapped electrons", "neighbours": "O at 1.98, 2.01 and 2.08 Å; nearest metal In at 2.71 Å", "from_the_defect_Å": 1.56, "in_the_perfect_film": "O at 1.90, 1.91, 1.96 and 2.01 Å; nearest metal Ga at 2.93 Å", "moved_from_there_Å": 0.38, "s_electrons_gained_in_r²SCAN": 0.07, "in_the_perfect_film_in_r²SCAN": {"C_Q_MHz": -20.4, "η": 0.72}, "C_Q_MHz": {"r²SCAN": -13.0, "LAK": -14.5, "HSE06": -14.4}, "η": {"r²SCAN": 0.67, "LAK": 0.6, "HSE06": 0.63}}], "other_atoms_within_4_Å": {"columns": "the atom (and its neighbours), its distance from the defect in Å, C_Q in MHz in the perfect film in r²SCAN, the same here in r²SCAN, LAK and HSE06, and η here in r²SCAN", "rows": ["In 3 (5 O, was 6 O) 2.27 180 -238 -235 -251 0.09", "In 1 (5 O, was 6 O) 2.47 168 189 188 198 0.52", "O 147 (In3Zn) 2.64 1.86 1.67 1.57 1.85 0.60", "O 142 (InGa2Zn) 2.65 1.11 -1.09 -0.97 -1.15 0.90", "O 74 (GaZn3) 2.94 1.91 2.20 2.11 2.27 0.65", "O 127 (InGaZn2) 2.97 3.50 3.95 3.66 4.12 0.41", "O 102 (In2GaZn) 2.99 1.52 1.95 1.84 2.06 0.30", "Zn 68 (5 O) 3.02 18.7 19.3 19.8 19.4 0.53", "O 105 (In2Ga) 3.11 4.23 4.53 4.10 4.82 0.51", "Ga 25 (4 O) 3.24 -18.4 -18.3 -18.2 -18.9 0.41", "O 126 (In2Ga2) 3.36 2.67 2.74 2.62 2.81 0.36", "O 106 (GaZn2) 3.41 2.75 3.58 3.36 3.70 0.15", "O 91 (InGaZn2, was InGaZn) 3.44 3.96 3.14 3.04 3.30 0.74", "O 87 (InGa2) 3.45 4.33 4.42 4.16 4.55 0.51", "Zn 61 (4 O) 3.55 -14.9 -12.9 -13.3 -13.4 0.45", "O 84 (In2Zn2) 3.69 -2.74 -3.09 -2.86 -3.25 0.61", "Ga 38 (4 O) 3.95 9.5 11.9 11.9 12.4 0.43"]}, "run_times": ["r²SCAN ground state, with core levels and field gradients, in VASP, 2 runs (167 to 168 atoms): 497 to 710 s each on 16 vCPUs (Intel Xeon).", "LAK ground state, with core levels and field gradients, in VASP (167 atoms): 745 s on 16 vCPUs (AMD EPYC).", "HSE06 ground state, with core levels and field gradients, in VASP (167 atoms): 4,605 s on 16 vCPUs (AMD EPYC)."]}